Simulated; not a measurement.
{"material": "amorphous SiO₂/largely crystalline HfO₂ with an oxide layer of 75% Lu and 25% Ti", "family": "dipole layers between amorphous silica and largely crystalline hafnia", "design": {"dopant": "Lu", "codopant": "Ti", "share": 25}, "added_cations_1e14_per_cm2": {"Lu": 5.44, "Ti": 1.81}, "method": "Learned potentials made this structure. NEP89 quenched the two films, and PET-MAD relaxed them, and then, with every mass set to 25 u, melted the middle of the stack at 5000 K, held it at 3200 K for 4.5 ps, cooled it to 1400 K in 9 ps and then to 100 K, and relaxed it. r²SCAN at 500 eV (PAW, Γ point, dipole correction) then relaxed it for up to 12 steps, towards 0.12 eV/Å. Atoms tagged 0 stayed where the potentials put them, and those tagged 2 moved as one body. The undoped stacks' and crystalline oxides' values were calculated beforehand in the DFT code, with the same PAW files. A threshold shift is the vacuum step of a blank, which is the same stack with a layer of HfO₂, less this stack's.", "check_against_measurements": "This method missed its check: for six elements, differences between mean shifts were 0.32 V off, where 0.25 was allowed and predicting no change gives 0.44. That supports a large change's direction, and not its size. The other quantities are unchecked. No measured shift was compared for Lu. Measured with Ti alone, in other stacks: about +0.25 V for 1 nm of its oxide (Maeng et al., Applied Physics Letters 96, 082905, 2010).", "limits": "There is no silicon channel, gate metal or fixed charge, and the layer was put at the interface by hand. The potentials have no explicit long-range electrostatics. PET-MAD's energies favour large dipoles more than r²SCAN's do, so it probably exaggerates differences between layers. The slab's free faces can set its gap. The melt's height is fixed by an assumed volume for each oxide, which the added thickness mostly repeats.", "note": "This is one small glass. Its step scatters from glass to glass by 0.6 to 1.2 V, depending on the layer, so only the mean of many is a prediction. A state's shares are as the DFT code divides it among the atoms, and another division would give other shares.", "zero_of_the_shifts": "The blank only adds HfO₂ to HfO₂, which should shift nothing, yet its vacuum step lies 0.26 ± 0.05 V from that of the stack with no layer, for an unknown cause. So the zero of these shifts is unsure by about that much, and those from the blank were mostly more negative than the measured ones. This layer's mean shift is negative from the blank and positive from the stack with no layer, so the calculation doesn't show which way it moves a threshold.", "threshold_shift_of_all_cells_V": {"mean": -0.221, "standard_error": 0.071, "cells": 128, "mean_from_the_stack_with_no_layer": 0.044}, "r2SCAN": {"vacuum_step_hafnia_less_silica_eV": -1.524, "slab_gap_eV": 3.858, "highest_filled_state_shares": {"Si": 0.02, "O": 0.93, "Hf": 0.0, "Lu": 0.03, "Ti": 0.01}, "lowest_empty_state_shares": {"Si": 0.01, "O": 0.23, "Hf": 0.03, "Lu": 0.02, "Ti": 0.72}, "threshold_shift_V": -0.342, "largest_force_left_eV_per_angstrom": 0.31, "dopants": {"Lu": {"effective_coordination_number": 5.09, "oxygen_bond_angstrom": 2.188, "share_of_its_oxygens_on_Si": 0.59, "share_of_its_oxygens_on_Hf": 0.45}, "Ti": {"effective_coordination_number": 4.17, "oxygen_bond_angstrom": 1.861, "share_of_its_oxygens_on_Si": 0.38, "share_of_its_oxygens_on_Hf": 0.25}}, "Si_O_Si_bridges": 39, "oxygens_on_one_Si": 19, "O_O_bonds": 0}, "structure_from_the_learned_potentials": {"cell_angstrom": [10.5, 10.5, 29.0], "elements": "Si O O O O Si O Si O O O O O O O O Si O O O O Si Si O Si Si Si Si O O O O O O O O O Si O O O Si Si O O O Si O Si Si Si Si O O Si O O O O O O O Si Si O O Si Si O Si O O O O O O O Hf O O O O O O Hf Hf Hf Hf Hf Hf Hf O O Hf Hf Hf Hf Hf Hf Hf Hf Hf Hf O O O O O Hf O O O Hf O O Hf O O O O O O O O O O O O O Hf O O Hf O O O O O Hf O O O O O O O Lu O O O O Lu Lu O Ti O O O Lu Ti O O Lu Lu O", "tags": "000001100110010111111111100010001000000110111110011101001001010011111110221112121112121112222121111112212212211121221112221222122211222211122112111111111111111111111", "positions_angstrom": [[9.438, 1.567, 7.387], [3.667, 6.087, 7.547], [10.252, 8.343, 5.767], [7.912, 2.169, 7.54], [0.241, 3.894, 8.668], [0.347, 7.173, 11.621], [8.212, 2.361, 11.928], [0.986, 3.529, 7.295], [6.335, 0.138, 7.302], [7.037, 4.862, 10.882], [6.232, 10.378, 11.021], [3.45, 8.221, 9.07], [4.907, 9.695, 5.41], [9.584, 6.707, 12.481], [9.073, 8.654, 8.266], [10.472, 5.911, 17.725], [10.256, 4.521, 16.574], [7.277, 8.744, 14.267], [0.899, 5.938, 10.649], [3.979, 1.27, 10.451], [1.47, 7.906, 12.508], [6.497, 6.395, 10.73], [9.353, 1.293, 12.451], [3.91, 5.822, 17.739], [10.31, 5.047, 9.77], [6.342, 1.71, 7.657], [2.511, 9.424, 8.48], [1.383, 8.343, 5.97], [9.926, 0.475, 11.15], [2.467, 2.821, 7.417], [5.47, 8.047, 7.35], [5.261, 2.635, 6.841], [10.343, 2.014, 13.466], [9.355, 0.16, 6.607], [1.267, 4.969, 6.621], [10.402, 2.577, 6.531], [9.43, 6.233, 9.007], [3.481, 10.419, 5.822], [10.253, 1.352, 8.781], [1.589, 10.175, 9.545], [5.388, 6.48, 9.533], [2.72, 5.62, 6.3], [2.836, 1.166, 11.57], [9.492, 4.257, 10.908], [6.105, 1.904, 9.286], [6.213, 7.077, 12.155], [2.377, 9.094, 13.143], [7.583, 8.795, 6.021], [6.082, 9.27, 6.486], [5.582, 1.316, 10.731], [3.836, 7.566, 15.258], [9.096, 7.696, 9.51], [2.229, 6.995, 5.536], [8.693, 10.431, 13.166], [9.071, 9.065, 6.678], [2.196, 9.582, 5.251], [2.783, 10.074, 11.931], [1.453, 8.596, 7.576], [3.56, 4.339, 5.634], [7.637, 7.599, 10.245], [3.37, 10.364, 7.462], [10.178, 8.256, 10.564], [4.518, 7.212, 8.359], [3.714, 2.834, 6.32], [8.436, 0.029, 15.835], [7.978, 4.545, 13.323], [8.729, 9.559, 14.615], [8.151, 4.016, 11.793], [1.524, 1.826, 10.857], [0.55, 0.818, 10.048], [5.602, 2.103, 12.214], [3.457, 1.497, 5.391], [0.232, 9.733, 21.722], [3.737, 1.959, 21.93], [5.928, 4.722, 15.945], [8.897, 0.566, 19.842], [5.388, 3.334, 20.088], [7.235, 0.487, 23.311], [1.993, 5.852, 19.656], [7.231, 9.733, 21.724], [2.198, 0.603, 19.456], [1.797, 10.096, 14.294], [2.01, 3.322, 20.052], [5.483, 6.894, 23.742], [7.203, 4.771, 19.605], [3.735, 0.486, 23.309], [8.868, 2.061, 18.342], [7.217, 9.948, 19.61], [3.014, 10.258, 15.9], [1.983, 8.324, 22.207], [8.984, 3.078, 22.226], [8.982, 4.452, 23.696], [1.985, 1.637, 23.746], [8.933, 7.332, 18.385], [5.484, 8.324, 22.206], [0.232, 9.979, 19.571], [1.856, 2.153, 18.234], [5.469, 2.019, 18.483], [5.5, 7.301, 18.24], [3.722, 4.696, 19.56], [3.787, 9.85, 19.642], [7.233, 5.744, 23.321], [3.733, 5.744, 23.32], [3.64, 5.993, 15.047], [8.983, 6.893, 23.742], [5.482, 9.698, 23.673], [5.608, 8.542, 20.028], [1.981, 4.452, 23.695], [5.485, 3.076, 22.227], [4.549, 0.244, 14.755], [9.236, 3.098, 16.557], [1.915, 8.67, 20.074], [0.233, 5.743, 23.32], [6.391, 1.927, 15.02], [3.732, 4.484, 21.741], [0.234, 0.487, 23.31], [7.27, 6.153, 18.059], [7.202, 8.683, 17.94], [7.131, 0.86, 17.972], [0.232, 4.485, 21.74], [5.483, 4.452, 23.695], [7.234, 4.486, 21.74], [3.77, 8.391, 18.356], [0.234, 1.962, 21.931], [8.986, 9.696, 23.674], [1.982, 6.893, 23.74], [2.03, 1.425, 16.325], [3.734, 7.207, 21.925], [0.233, 7.207, 21.923], [8.984, 8.323, 22.207], [4.388, 0.404, 17.532], [9.0, 3.34, 19.971], [1.986, 3.076, 22.226], [8.985, 1.636, 23.748], [7.233, 7.207, 21.924], [7.236, 1.962, 21.932], [5.429, 5.857, 19.777], [7.065, 3.33, 18.179], [0.269, 4.805, 19.681], [5.486, 1.636, 23.749], [1.985, 9.699, 23.675], [9.021, 5.909, 19.86], [8.899, 8.556, 20.033], [3.729, 9.732, 21.722], [5.455, 0.626, 19.931], [3.68, 8.348, 13.83], [8.486, 6.678, 14.181], [1.06, 4.24, 15.658], [2.575, 8.226, 16.134], [9.716, 8.33, 14.817], [0.423, 3.603, 18.076], [7.203, 8.969, 12.044], [7.636, 3.647, 15.264], [0.101, 8.59, 18.111], [4.221, 4.628, 16.113], [9.088, 5.376, 15.711], [3.766, 3.228, 17.966], [3.872, 3.162, 14.991], [1.583, 2.543, 14.501], [4.899, 1.93, 13.944], [5.176, 8.021, 16.114], [3.043, 1.965, 12.962], [1.916, 7.367, 18.101], [6.372, 10.16, 16.098], [0.126, 1.026, 18.182]]}, "structure_after_r2SCAN": {"cell_angstrom": [10.5, 10.5, 29.0], "elements": "Si O O O O Si O Si O O O O O O O O Si O O O O Si Si O Si Si Si Si O O O O O O O O O Si O O O Si Si O O O Si O Si Si Si Si O O Si O O O O O O O Si Si O O Si Si O Si O O O O O O O Hf O O O O O O Hf Hf Hf Hf Hf Hf Hf O O Hf Hf Hf Hf Hf Hf Hf Hf Hf Hf O O O O O Hf O O O Hf O O Hf O O O O O O O O O O O O O Hf O O Hf O O O O O Hf O O O O O O O Lu O O O O Lu Lu O Ti O O O Lu Ti O O Lu Lu O", "tags": "000001100110010111111111100010001000000110111110011101001001010011111110221112121112121112222121111112212212211121221112221222122211222211122112111111111111111111111", "positions_angstrom": [[9.438, 1.567, 7.387], [3.667, 6.087, 7.547], [10.252, 8.343, 5.767], [7.912, 2.169, 7.54], [0.241, 3.894, 8.668], [0.514, 7.09, 11.507], [8.102, 2.386, 11.665], [0.986, 3.529, 7.295], [6.335, 0.138, 7.302], [7.053, 4.873, 10.749], [5.945, 10.341, 10.801], [3.45, 8.221, 9.07], [4.907, 9.695, 5.41], [10.011, 6.464, 12.553], [9.073, 8.654, 8.266], [10.221, 5.888, 17.547], [10.051, 4.594, 16.352], [7.115, 8.839, 14.186], [1.02, 5.908, 10.467], [3.882, 1.564, 10.275], [1.755, 7.906, 12.101], [6.523, 6.399, 10.693], [9.18, 1.317, 12.275], [3.427, 5.896, 17.515], [10.333, 5.048, 9.732], [6.342, 1.71, 7.657], [2.511, 9.424, 8.48], [1.383, 8.343, 5.97], [9.807, 0.382, 11.08], [2.467, 2.821, 7.417], [5.47, 8.047, 7.35], [5.261, 2.635, 6.841], [10.169, 2.017, 13.283], [9.355, 0.16, 6.607], [1.267, 4.969, 6.621], [10.402, 2.577, 6.531], [9.43, 6.233, 9.007], [3.481, 10.419, 5.822], [10.253, 1.352, 8.781], [1.554, 10.127, 9.555], [5.369, 6.506, 9.559], [2.72, 5.62, 6.3], [2.817, 1.275, 11.435], [9.527, 4.302, 10.906], [6.123, 1.952, 9.266], [6.339, 7.017, 12.172], [2.486, 9.139, 12.807], [7.583, 8.795, 6.021], [6.082, 9.27, 6.486], [5.461, 1.364, 10.63], [3.581, 7.596, 15.043], [9.09, 7.691, 9.511], [2.229, 6.995, 5.536], [8.357, 10.579, 13.024], [9.071, 9.065, 6.678], [2.196, 9.582, 5.251], [3.061, 10.177, 11.727], [1.453, 8.596, 7.576], [3.56, 4.339, 5.634], [7.612, 7.637, 10.219], [3.37, 10.364, 7.462], [10.142, 8.18, 10.614], [4.518, 7.212, 8.359], [3.714, 2.834, 6.32], [8.248, 0.102, 15.746], [7.904, 4.551, 13.209], [8.566, 9.712, 14.457], [8.133, 4.03, 11.685], [1.398, 1.789, 10.843], [0.482, 0.742, 10.035], [5.519, 2.0, 12.166], [3.457, 1.497, 5.391], [-0.15, 9.573, 21.411], [3.354, 1.799, 21.619], [5.519, 4.949, 15.837], [8.452, 0.431, 19.429], [5.036, 3.178, 19.8], [6.853, 0.327, 23.0], [1.629, 5.768, 19.456], [6.849, 9.572, 21.412], [1.602, 0.51, 19.428], [1.664, 10.073, 13.846], [1.66, 3.176, 19.763], [5.101, 6.734, 23.43], [6.891, 4.616, 19.283], [3.352, 0.325, 22.998], [8.396, 1.833, 17.871], [6.775, 9.804, 19.32], [2.559, 10.339, 15.57], [1.601, 8.164, 21.895], [8.602, 2.917, 21.915], [8.6, 4.291, 23.384], [1.602, 1.477, 23.435], [8.61, 7.193, 18.125], [5.101, 8.164, 21.895], [-0.19, 9.908, 19.277], [1.594, 1.965, 17.963], [5.009, 1.969, 18.207], [5.128, 7.192, 18.013], [3.323, 4.635, 19.296], [3.281, 9.855, 19.364], [6.85, 5.583, 23.01], [3.35, 5.584, 23.009], [3.267, 6.05, 14.78], [8.6, 6.732, 23.43], [5.1, 9.538, 23.362], [5.264, 8.364, 19.76], [1.599, 4.291, 23.384], [5.102, 2.915, 21.916], [4.356, 0.339, 14.882], [8.946, 3.265, 16.426], [1.529, 8.531, 19.756], [-0.149, 5.583, 23.008], [6.228, 2.136, 14.855], [3.349, 4.323, 21.43], [-0.148, 0.327, 22.998], [6.924, 6.07, 17.844], [6.858, 8.581, 17.635], [6.559, 0.702, 17.633], [-0.15, 4.325, 21.428], [5.101, 4.292, 23.384], [6.852, 4.325, 21.429], [3.471, 8.442, 18.053], [-0.149, 1.802, 21.62], [8.604, 9.536, 23.363], [1.6, 6.733, 23.428], [1.526, 1.497, 15.891], [3.351, 7.047, 21.613], [-0.15, 7.046, 21.612], [8.601, 8.162, 21.895], [3.352, 0.652, 17.602], [8.657, 3.157, 19.517], [1.603, 2.916, 21.915], [8.602, 1.476, 23.437], [6.851, 7.046, 21.612], [6.853, 1.801, 21.621], [5.07, 5.681, 19.47], [6.65, 3.217, 17.791], [-0.03, 4.624, 19.344], [5.104, 1.476, 23.437], [1.602, 9.538, 23.363], [8.694, 5.734, 19.565], [8.503, 8.414, 19.747], [3.346, 9.572, 21.41], [5.032, 0.485, 19.611], [3.713, 8.456, 13.66], [8.541, 6.73, 13.896], [0.696, 4.485, 15.235], [2.299, 8.296, 15.841], [9.624, 8.541, 14.432], [0.47, 3.665, 17.618], [6.951, 9.078, 11.962], [7.278, 3.941, 15.235], [-0.276, 8.544, 17.807], [3.824, 4.72, 15.93], [8.796, 5.587, 15.625], [3.44, 3.31, 17.667], [3.637, 3.216, 14.853], [1.365, 2.808, 14.193], [4.74, 1.979, 13.89], [4.918, 7.917, 15.931], [2.946, 2.033, 12.848], [1.602, 7.33, 17.879], [6.166, 9.854, 15.883], [-0.231, 1.021, 17.883]]}, "run_times": ["melt and quench of 2 cells with the learned potential PET-MAD, 64 runs (165 atoms): 2,186 to 5,502 s each on 4 vCPUs (AMD EPYC, Intel Xeon).", "r²SCAN relaxation, 128 runs (165 atoms): 105 to 862 s each on 16 vCPUs (AMD EPYC, Intel Xeon).", "HSE06 single point, 4 runs (165 atoms): 472 to 562 s each on 16 vCPUs (AMD EPYC)."]}